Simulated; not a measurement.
{"formula": "HgInTeI", "space_group": "P3m1", "property": "effective masses", "method": {"name": "r²SCAN+rVV10 without spin–orbit coupling or phonons, as the bare bands' conductivity masses, averaged over each edge's carriers at 300 K", "program": "The DFT code and BoltzTraP2 26.3.1", "known_error": "In our tests against HSE06 with spin–orbit coupling, r²SCAN's mean masses were 8% off for the electrons of 12 semiconductors and 13% off for the holes of nine, which were mostly too light."}, "notes": ["A carrier's mass is the harmonic mean over directions.", "The distance to the next band is the least at one k-point, among the states within 0.1 eV of the edge.", "Spin–orbit coupling on its heavy atoms can change the masses markedly.", "The remaining notes are on the crystal's structure and ground state.", "Without spin–orbit coupling, a narrow gap in r²SCAN+rVV10 of a compound of Sb, Te, Hg or Tl can be too wide as well as too narrow.", "With spin–orbit coupling a gap in r²SCAN+rVV10 is usually too narrow, so it needn't be nearer the real one than the gap without."], "values": {"electron_mass_mₑ": 0.16, "electron_masses_by_direction_mₑ": {"in the ab plane": 0.16, "along c": 0.15}, "electron_density_of_states_mass_mₑ": 0.15, "effective_density_of_conduction_states_at_300_K_per_cm3": 1.4e+18, "conduction_bottom_at": "A", "distance_to_the_next_conduction_band_eV": 1.73, "hole_mass_mₑ": 0.39, "hole_masses_by_direction_mₑ": {"in the ab plane": 1.8, "along c": 0.15}, "hole_density_of_states_mass_mₑ": 1.1, "effective_density_of_valence_states_at_300_K_per_cm3": 3.1e+19, "valence_top_at": "A", "distance_to_the_next_valence_band_eV": 0.68}, "structure": {"cell": {"a": 4.311, "c": 9.062}, "sites": [["Hg", "1a", 0, 0, 0], ["In", "1a", 0, 0, 0.2934], ["Te", "1b", "1/3", "2/3", 0.4434], ["I", "1c", "2/3", "1/3", 0.8116]], "relaxed_in": "r²SCAN+rVV10", "starting_structure": "a calculated one from the Alexandria database"}, "ground_state": {"method": "r²SCAN+rVV10", "program": "dft", "energy_above_hull_meV_per_atom": 23, "magnetic_order": "none"}, "run_times": {"this_property": ["r²SCAN+rVV10 single point with band energies, 5 runs (4 atoms, 81 k-points): from 7 s (bands at 1 k-point) to 26 s (bands at 157 k-points) on 4 vCPUs (Intel Xeon), summing to 81 s.", "r²SCAN+rVV10 single point with band energies, 2 runs (4 atoms, 81 k-points, bands at 320 k-points): 8 to 10 s each on 16 vCPUs.", "BoltzTraP2, band interpolation and Boltzmann transport (4 atoms, 2 bands, 619 irreducible k-points): 28 s on 4 vCPUs (AMD EPYC).", "Together these used 12 vCPU-minutes."]}}